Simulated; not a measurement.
{"formula": "K3BiCl6", "space_group": "P2_1/c", "property": "spin–orbit splittings at the band edges", "method": {"name": "r²SCAN with spin–orbit coupling", "program": "dft", "known_error": "In our tests on 11 semiconductors with no atom heavier than tellurium, r²SCAN's split-off energies were typically 5% under the measured ones (in Carrier and Wei, arXiv:cond-mat/0403409), while its gaps are usually too narrow, and its spin splittings have had only one test against measurement (Sakano et al., arXiv:1205.3005)."}, "notes": ["The bands, and so the gap, were made self-consistent with spin–orbit coupling, with no atom moved.", "The crystal has an inversion, which with time reversal keeps every level twofold, so no band's spins are split.", "Coordinates of k are in the reciprocal axes of the conventional cell.", "The remaining notes are on the crystal's structure and ground state.", "Without spin–orbit coupling, the gap in r²SCAN+rVV10 of a compound of Pb, Bi or Po can be far wider than the real one, as it is in PbTe and Bi₂Te₃.", "With spin–orbit coupling a gap in r²SCAN+rVV10 is usually too narrow, so it needn't be nearer the real one than the gap without."], "caution": "The crystal's structure or ground state is in some doubt; see the notes after the results.", "values": {"r²SCAN_gap_without_the_coupling_eV": 4.61, "r²SCAN_gap_with_the_coupling_eV": 3.43, "valence_top_at": "zone-boundary point k = (0, 0.5, 0.5)", "conduction_bottom_at": "zone-boundary point k = (0.5, 0, 0)", "valence_spin_splitting_meV": 0, "valence_spin_splitting_coefficient_α_eV_Å": 0, "conduction_spin_splitting_meV": 0, "conduction_spin_splitting_coefficient_α_eV_Å": 0}, "structure": {"cell": {"a": 7.287, "b": 7.99, "c": 12.55, "beta": 122.92}, "sites": [["K", "2a", 0, 0, 0], ["K", "4e", 0.2078, 0.087, 0.7429], ["Bi", "2d", 0.5, 0, 0.5], ["Cl", "4e", 0.1377, 0.174, 0.442], ["Cl", "4e", 0.2596, 0.7128, 0.4217], ["Cl", "4e", 0.406, 0.0617, 0.2629]], "relaxed_in": "r²SCAN+rVV10", "starting_structure": "a calculated one from the Open Quantum Materials Database"}, "ground_state": {"method": "r²SCAN+rVV10", "program": "dft", "energy_above_hull_meV_per_atom": 21, "magnetic_order": "none"}, "notes_on_the_results": {"notes": ["Without the coupling, neither edge is a threefold level that lies clear of the other bands, so no split-off energy is given.", "The remaining notes are on the crystal's structure and ground state.", "Learned potentials relaxed some other structures of this formula and put them higher, and DFT didn't calculate them, so one may still be lower."]}, "run_times": {"this_property": ["r²SCAN single point (20 atoms, 24 k-points): 22 s on 4 vCPUs (Intel Xeon).", "r²SCAN single point (20 atoms, 72 k-points): 18 s on 16 vCPUs (Intel Xeon).", "r²SCAN single point with band energies, 2 runs (20 atoms, 24 k-points): 19 s (bands at 55 k-points) and 25 s (bands at 31 k-points) on 16 vCPUs (Intel Xeon).", "r²SCAN+SOC single point with band energies (20 atoms, 24 k-points, with a search for the band edges over many further k-points): 28 s on 16 vCPUs (Intel Xeon).", "Together these used 25 vCPU-minutes."]}}